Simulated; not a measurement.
{"formula": "Cr4V2O9", "space_group": "P-3c1", "property": "altermagnetism and spin splitting", "method": {"name": "r²SCAN+U (U = 1 eV on Cr and 1 eV on V)", "program": "dft", "known_error": "Its classing of a given order agreed with a second analysis for all 137 antiferromagnets in our tests, so it is as sure as the calculated order and structure."}, "notes": ["These values belong to the calculated collinear order, which may well not be the real one, and another order would have others.", "The remaining notes are on the crystal's structure and ground state.", "In our tests on oxides, the gap in r²SCAN with a U missed measured ones by 0.5 eV on average, and was about as often too wide as too narrow.", "r²SCAN+U can choose the wrong magnetic order, or give one to a crystal that really has none."], "structure": {"cell": {"a": 4.987, "c": 13.743}, "sites": [["Cr", "4d", "1/3", "2/3", 0.0134], ["Cr", "4d", "1/3", "2/3", 0.3186], ["V", "4c", 0, 0, 0.1491], ["O", "6f", 0.3064, 0, 0.25], ["O", "12g", 0.0268, 0.3635, 0.9174]], "relaxed_in": "r²SCAN+U (U = 1 eV on Cr and 1 eV on V)", "starting_structure": "a calculated one from the Alexandria database"}, "values": {"is_altermagnet": false, "largest_spin_moment_within_a_sphere_μB": 2.41, "best_other_order_less_best_altermagnet_meV_per_magnetic_atom": -2.2}, "ground_state": {"method": "r²SCAN+U", "program": "dft", "energy_above_hull_meV_per_atom": 8, "magnetic_order": "antiferromagnetic"}, "notes_on_the_results": {"notes": ["In the calculated order, spins are opposed in all of the Cr1–Cr2 pairs at 2.68 Å and in all of the V–V pairs at 2.77 Å. An element's sites are numbered as they come in the structure. The real crystal's pattern can be another.", "It isn't an altermagnet, since an inversion takes one spin's atoms to the other's, which makes the two spins' bands the same at every k-point. Of the orders that were searched, the best altermagnet lies 2.2 meV per Cr or V atom higher. That compares the best order of each sort on the structure and k-points of the search's rougher runs, and so leaves out what each gains by relaxing."]}}